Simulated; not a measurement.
{"formula": "MoTeS", "space_group": "R3m", "property": "refractive index and optical absorption", "method": {"name": "r²SCAN+rVV10 by independent particles, moved to HSE06's gap, without excitons, local fields, phonons or spin–orbit coupling", "program": "dft", "known_error": "In our tests on 54 crystals with direct gaps over 1.2 eV, it missed the refractive index measured below the gap by 3% on average, while Abbe numbers were about a quarter too high, and absorption near the edge was often only half the measured."}, "notes": ["Local fields would lower the index and the absorption most for light polarised perpendicular to its layers. In our tests on four layered semiconductors, that index less the one within the layers was 0.2 to 0.6 too high, so a large birefringence may be half the real one, and a small one many times too small or of the wrong sign. If p, d or f levels of Te form a band edge, spin–orbit coupling mixes them, which can shrink the spread between polarisations.", "Coordinates of k are in the reciprocal axes of the conventional cell.", "The remaining notes are on the crystal's structure and ground state.", "Without spin–orbit coupling, a narrow gap in r²SCAN+rVV10 of a compound of Sb, Te, Hg or Tl can be too wide as well as too narrow."], "caution": "Some of these results are doubtful; see the notes after them.", "structure": {"cell": {"a": 3.356, "c": 19.789}, "sites": [["Mo", "3a", 0, 0, 0], ["Te", "3a", 0, 0, 0.2377], ["S", "3a", 0, 0, 0.4073]], "relaxed_in": "r²SCAN+rVV10", "starting_structure": "a calculated one from the Open Quantum Materials Database"}, "values": {"refractive_index_at_long_wavelengths": 3.79, "electronic_permittivity": 14.4, "refractive_index_at_589_nm": 4.83, "refractive_index_at_589_nm_by_polarisation": {"across c": 5.27, "along c": 3.84}, "birefringence_at_long_wavelengths": 0.83, "birefringence_at_589_nm": 1.433, "abbe_number": null, "onset_of_direct_absorption_at_1_per_μm_eV": 1.8, "onset_above_band_gap_eV": 0.86, "onset_of_direct_absorption_at_10_per_μm_eV": 1.82, "direct_absorption_at_589_nm_per_μm": 27, "efficiency_of_an_ideal_solar_cell_0.5_μm_thick_by_direct_absorption_percent": 11.4}, "ground_state": {"method": "r²SCAN+rVV10", "program": "dft", "energy_above_hull_meV_per_atom": 59, "magnetic_order": "none"}, "notes_on_the_results": {"notes": ["Every transition is moved up by 0.34 eV, which makes the least direct gap 1.80 eV, as in HSE06. The band gap in HSE06 is 0.94 eV, and without phonons nothing is absorbed between the two.", "The transition across r²SCAN+rVV10's least direct gap, at a point near k = (0.34, 0.33, 0.04), is allowed: its Kane energy 2|p|²/m is 1.73 eV, as a mean over polarisations (2.6 across c and 0.02 along c).", "Some polarisation reaches 1 per μm at 1.80 eV, and at 1.88 eV all of them do, a spread of 0.08 eV. By axis, it is first reached at 1.80 eV across c and 1.88 eV along c.", "Up to 9 eV, the mean ε₂, smoothed by 0.1 eV, has peaks of 21 at 3.0 eV, 19 at 3.9 eV, 14 at 5.2 eV and 5.5 at 8.4 eV.", "Light of 589 nm lies above the direct gap, so the index there is the real part of a complex one, which we haven't tested and which can change fast with the wavelength. The mean index doesn't rise from 656 nm to 486, where it is 4.98 and 4.42, so it has no Abbe number.", "Sunlight (AM1.5G) offers 51.2 mA/cm² above the band gap of 0.94 eV, of which a film 500 nm thick on a mirror, with no reflection at its front, absorbs 19.6 by direct transitions. With only the radiative loss of a perfect absorber with that gap, a film's efficiency would be 11.4%. With so indirect a gap a real film also absorbs with a phonon's help, as silicon does, and could be far more efficient.", "Spin–orbit coupling, which is left out, narrows the least direct gap by 0.17 eV, and may move the onsets by as much.", "The onsets share the error of HSE06's gap. In our tests on 27 semiconductors to which it gave under 1 eV, HSE06 missed the measured gap by 0.2 eV on average."]}, "run_times": {"this_property": ["HSE06 single point with band energies (3 atoms, 256 k-points, bands at 4 k-points): 16 s on 16 vCPUs (AMD EPYC).", "HSE06 single point (3 atoms, 256 k-points): 11 s on 16 vCPUs (AMD EPYC).", "r²SCAN+rVV10 single point with independent-particle optics (3 atoms, 578 k-points, 289-point k-mesh for the optics, 36 bands, k·p interpolation between the k-points): 19 s on 4 vCPUs (AMD EPYC).", "r²SCAN+rVV10 single point with independent-particle optics (3 atoms, 578 k-points, 1 k-point for the optics, 11 empty bands): 18 s on 4 vCPUs (AMD EPYC).", "Together these used 9.7 vCPU-minutes."]}}